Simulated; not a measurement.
{"formula": "CrMn2Ru", "space_group": "P4/mmm", "property": "plasma frequency and Fermi velocity", "method": {"name": "r²SCAN", "program": "The DFT code and BoltzTraP2 26.3.1", "known_error": "In our tests on 28 metals, its plasma frequencies missed the measured ones by 13% in the median and were mostly too high, most of all in the magnets Fe and FeSn, at 1.7 and 2.6 times the measured."}, "notes": ["BoltzTraP2 interpolated the bands from 840 irreducible k-points. The sums over the Fermi surface are at 300 K, without spin–orbit coupling. The plasma frequency is Drude's, unscreened. All electrons are taken to have one mean free path λ, which isn't calculated. Correlations that make electrons heavier are left out.", "These are the figures of the magnetic order that is given, and can change much with that order.", "The remaining notes are on the crystal's structure and ground state.", "r²SCAN can give a metal moments that are too large, or that the real one lacks, and can choose the wrong order.", "r²SCAN's large moments on Mn made several metals' volumes over 5% too large in our tests."], "values": {"plasma_frequency_eV": 3.83, "rms_fermi_velocity_1e5_m_per_s": 4.98, "resistivity_times_mean_free_path_1e-16_ohm_m2": 18.0, "lowest_plasma_frequency_eV": 3.63, "highest_plasma_frequency_eV": 4.2, "resistivity_times_mean_free_path_along_best_axis_1e-16_ohm_m2": 16.1, "resistivity_times_mean_free_path_along_worst_axis_1e-16_ohm_m2": 19.1, "spin_polarisation_of_current_percent": 67}, "structure": {"cell": {"a": 4.221, "c": 3.071}, "sites": [["Cr", "1a", 0, 0, 0], ["Mn", "2e", 0, 0.5, 0.5], ["Ru", "1c", 0.5, 0.5, 0]], "relaxed_in": "r²SCAN", "starting_structure": "a calculated one from the Alexandria database"}, "ground_state": {"method": "r²SCAN", "program": "dft", "energy_above_hull_meV_per_atom": 0, "magnetic_order": "ferrimagnetic"}, "notes_on_the_results": {"notes": ["The plasma frequency is 3.63 eV in the ab plane and 4.20 along c, with a root mean square of 3.83.", "The resistivity times λ is 19.1 × 10⁻¹⁶ Ω m² in the ab plane and 16.1 along c, with a harmonic mean of 18.0.", "The mean plasma frequency is 3.50 eV for the majority spin and 1.55 eV for the minority spin, which add in squares. In these sums the two spins have 0.26 and 0.05 states per eV and atom, with root-mean-square velocities of 4.96 and 5.09 × 10⁵ m/s. With one relaxation time, the current's spin polarisation is 67%, in favour of the majority spin."]}, "run_times": {"this_property": ["r²SCAN single point with band energies (4 atoms, 3,630 k-points, bands at 135 k-points, spin-polarised): 27 s on 4 vCPUs (AMD EPYC).", "r²SCAN single point with band energies, 4 runs (4 atoms, 3,630 k-points, spin-polarised): from 9 s (bands at 840 k-points) to 14 s (bands at 320 k-points) on 16 vCPUs (AMD EPYC), summing to 48 s.", "BoltzTraP2, band interpolation and Boltzmann transport, 3 runs (4 atoms, 11 bands): from 11 s (135 irreducible k-points) to 15 s (840 irreducible k-points) on 4 vCPUs (AMD EPYC), summing to 37 s.", "Together these used 17 vCPU-minutes."]}}